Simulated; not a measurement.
{"fragment": "N(CH3)2", "formula": "C2H6N", "covered_by": "O*, 6 in the cell, or 6.4 a nm²", "face": "NiAl(110)", "about": "Part of a network of reactions for the thermal atomic layer deposition of NiAl on itself. The slab was cut from the crystal at rev-vdW-DF2's lattice (a = 2.881 Å), and is 6.2 Å thick, with its lowest 50% of atoms held and Al and Ni outermost. In rev-vdW-DF2 it had the lowest surface energy of 8 endings of 5 low-index faces that aren't polar, each in its smallest cell, at chemical potentials midway between those of the film's equilibria with its two neighbouring solids. In rev-vdW-DF2's tests of this slab with Cl, CO and an adatom, a finer k-mesh than the energies' moved an energy of adsorption by up to 0.02 eV (1.2%), a wider cell (where the site was the same) by 0.01 eV (1.1%), and more held layers by 0.04 eV (2.9%), where the percentages are of those energies' mean size.", "method": "Plane-wave PAW DFT in our DFT code. rev-vdW-DF2 made the structures and vibrations, from starts that learned potentials proposed, and r²SCAN+rVV10, optB88-vdW and RPBE are single points on those structures. optB88-vdW is close kin to rev-vdW-DF2, so their agreement shows little. RPBE has no dispersion, so it binds large fragments too weakly, to the slab and to each other. A star marks what is adsorbed. Energies are electronic, with no zero-point energy unless they say so. PET-MAD ran with D3 dispersion. The slab is Al32Ni32, with its lowest 32 atoms held, in a cell of 0.94 nm² by 25 Å, with a dipole correction. Its k-mesh is 2×2 shifted for structures and 3×3 for energies, which are extrapolated from a Gaussian smearing of 0.2 eV. Each energy had a search for lower electronic states. rev-vdW-DF2's also tested for a magnet, and the other methods have spin only where it found one. In a bond or a structure the slab's atoms are marked (s) and the layer's (l), and z is from the slab's highest atom under the layer alone. Atoms count as bonded within 1.22 times the sum of their covalent radii plus 0.1 Å, and hollows of different stacking aren't told apart. Wavenumbers are with the slab held still, so by the reduced mass the stretch of a bond to one of its atoms is too low, by up to about half where that atom is much the lighter. The layer is held still too, so the stretch of a heavy atom's bond to one of its light atoms can be several times too low. The layer's copies are spectators, and whatever the equation names is added to them. Every structure has that same count, which stay whole on the slab but are arranged anew, and its energy is taken against the layer alone, as its own search arranged it, which needn't be the lowest way. What is added can squeeze the spectators into the rest of a small cell, which can cost more than on a wide face at this coverage. Only a metal atom that is added, bare or in a complex, may bond to spectators, and not if one of its ligands is their like. Any other bond to one counts as another species, and so as another step. Whether such a layer would form, or last at a process's temperature, isn't tested here.", "the_layer_alone_in_rev-vdW-DF2": {"copies_by_their_bonds": {"O to 2 Al and 1 Ni": 6}}, "known_errors": ["Against 9 binding energies of H, O and small molecules on Ru, Rh and Ir, derived from measurements, the mean absolute error was 0.33 eV (29% of the mean size) in rev-vdW-DF2, 0.49 (43%) in r²SCAN+rVV10, 0.33 (29%) in optB88-vdW and 0.29 (25%) in RPBE. In rev-vdW-DF2, all of them were too strong. RPBE's error is mostly that of NH₃ and two alkanes, which it binds too weakly or not at all. In rev-vdW-DF2, 7 differences between them of over 0.2 eV (0.61 on average) were 25% off, and 100% had the right sign. So rev-vdW-DF2 missed our pass mark (0.2 eV and 25%, with differences under 50% off and 85% right in sign). Trends between faces are barely tested. No measured case had a halogen, a precursor or a large ligand, or was on Mo or a compound.", "That check is of clean faces. Among spectators only two values were checked, water's binding among O on Ru and CO's barrier to burning among O on Rh (with 0.44 of a layer, against the measured 0.5), and the mean absolute error was 0.18 eV (20% of the mean size) in rev-vdW-DF2, 0.33 (37%) in r²SCAN+rVV10, 0.18 (21%) in optB88-vdW and 0.27 (30%) in RPBE. These are too few for a pass.", "A lower arrangement may exist. A fragment that is no step's reactant has seldom had such a start.", "Of 161 random states and tops on covered faces, a search twice as long from another seed found one lower by over 0.1 eV for 29 (18%), by 1.12 eV at most, and only a higher one for 25. It found one for 1 of the 2 that had none.", "In 14 random cases with no spin in the narrower cells, VASP's r²SCAN+rVV10 gave the saddles' heights over their two ends within 0.008 eV of this program's on average (1.0% of their mean size), and 0.04 eV at worst."], "search": "The learned potential PET-MAD relaxed 72 starts, and then 32 changes to the lowest. Some were set aside, as it broke up (2 starts). Another learned potential relaxed the lowest again. DFT relaxed 5 of the proposed structures.", "reaction": "2 CH4(g) + NH3(g) → N(CH3)2* + 2.5 H2(g)", "its_energy_eV": {"covered": {"rev-vdW-DF2": 1.18, "r²SCAN+rVV10": 1.4, "optB88-vdW": 1.03, "RPBE": 2.36, "range": "1.33 eV, 89% of their mean size (0.37 eV without RPBE)", "signs": "agree"}, "clean": {"rev-vdW-DF2": 1.47, "r²SCAN+rVV10": 1.7, "optB88-vdW": 1.35, "RPBE": 2.61}}, "rise_from_the_clean_face_eV": {"rev-vdW-DF2": -0.29, "r²SCAN+rVV10": -0.3, "optB88-vdW": -0.32, "RPBE": -0.25, "range": "0.07 eV, 24% of their mean size (0.03 eV without RPBE)", "signs": "agree"}, "in_rev-vdW-DF2": {"bonded": "N to 2 Al", "bonded_on_the_clean_face": "N to 2 Al", "bonds_to_the_slab_Å": {"N5–Al(s)": [2.02, 2.02]}, "own_bonds_Å": {"C1–H2": 1.1, "C1–H3": 1.1, "C1–H4": 1.1, "C1–N5": 1.48, "N5–C6": 1.49, "C6–H7": 1.1, "C6–H8": 1.09, "C6–H9": 1.1}, "bader_charge_e": -0.8, "bader_charges_e": {"C1": 0.29, "H2": -0.01, "H3": 0.03, "H4": 0.01, "N5": -1.48, "C6": 0.27, "H7": 0.01, "H8": 0.07, "H9": 0.0}, "work_function_eV": {"the_layer_alone": 5.46, "with_it": 4.77}, "wavenumbers_cm-1": "110 128 141 203 222 242 261 406 475 862 999 1069 1075 1127 1189 1376 1395 1413 1427 1445 1453 2870 2913 2941 2967 2980 3057", "to_the_nearest_spectators_Å": ["H8–O(l) 2.10", "H2–O(l) 2.67", "N5–O(l) 3.08"], "structure_Å": "C1 0.00 0.00 2.26; H2 -0.65 0.57 1.56; H3 0.52 0.73 2.90; H4 -0.65 -0.64 2.87; N5 0.99 -0.82 1.51; C6 1.84 -1.51 2.52; H7 2.35 -0.76 3.14; H8 2.59 -2.14 2.04; H9 1.20 -2.13 3.17; Al(s) 0.25 -1.89 -0.03; Al(s) 1.89 0.27 0.07; O(l) 3.99 -2.82 0.63; O(l) -2.76 1.94 0.68; O(l) 2.21 1.90 0.75"}, "run_times": ["a search for a fragment's layers with the learned potential PET-MAD (80 atoms): 1,300 s on 16 vCPUs (AMD EPYC).", "anneals by molecular dynamics, and relaxations with a learned potential, and not DFT (70 atoms): 71 s on one shared H100.", "relaxations with a learned potential, and not DFT, 2 runs (70 to 79 atoms): 1 s each on one shared H100.", "rev-vdW-DF2 relaxation of a slab in our DFT code, 10 runs (70 to 79 atoms): 24 to 209 s each on 16 vCPUs (AMD EPYC, Intel Xeon).", "rev-vdW-DF2 single point on a slab in our DFT code, with a search for lower electronic states, 4 runs (70 to 79 atoms): 46 to 352 s each on 16 vCPUs (AMD EPYC, Intel Xeon).", "a search for a fragment's poses with the learned potential PET-MAD (73 atoms): 365 s on 16 vCPUs (AMD EPYC).", "a search for a fragment's poses among spectators with the learned potential PET-MAD (79 atoms): 148 s on 16 vCPUs (AMD EPYC).", "r²SCAN+rVV10 single point on a slab in our DFT code, with a search for lower electronic states, 2 runs (70 to 79 atoms): 155 to 198 s each on 16 vCPUs (Intel Xeon).", "optB88-vdW single point on a slab in our DFT code, with a search for lower electronic states, 2 runs (70 to 79 atoms): 40 to 64 s each on 16 vCPUs (AMD EPYC, Intel Xeon).", "RPBE single point on a slab in our DFT code, with a search for lower electronic states, 2 runs (70 to 79 atoms): 30 to 73 s each on 16 vCPUs (AMD EPYC, Intel Xeon).", "rev-vdW-DF2 force constants of an adsorbate by finite differences in our DFT code, 2 runs (79 atoms): 404 to 522 s each on 16 vCPUs (AMD EPYC, Intel Xeon)."]}